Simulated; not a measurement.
{"formula": "RbKGa2Pb2", "space_group": "P4mm", "property": "band gap", "method": {"name": "HSE06, without phonons or spin–orbit coupling", "program": "dft", "known_error": "In our tests HSE06 closed several narrow gaps, of up to 0.3 eV, and an optical one of 0.75 eV. A zero can also be false where the real crystal has a lower symmetry."}, "values": {"band_gap_eV": 0.0, "band_gap_with_spin_orbit_eV": null}, "structure": {"cell": {"a": 4.76, "c": 8.745}, "sites": [["Rb", "1a", 0, 0, 0], ["K", "1b", 0.5, 0.5, 0.3394], ["Ga", "2c", 0.5, 0, 0.6565], ["Pb", "1a", 0, 0, 0.4583], ["Pb", "1b", 0.5, 0.5, 0.8525]], "relaxed_in": "r²SCAN", "starting_structure": "a calculated one from the Open Quantum Materials Database"}, "ground_state": {"method": "r²SCAN", "program": "dft", "energy_above_hull_meV_per_atom": 80, "band_gap_eV": 0.0, "band_gap_with_spin_orbit_eV": 0.0, "magnetic_order": "none"}, "notes_on_the_results": {"notes": ["HSE06 with spin–orbit coupling wasn't run, since so plain a metal would have no gap with it either.", "The remaining notes are on the crystal's structure and ground state.", "Spin–orbit coupling takes the ground state's density of states at the Fermi level from 0.22 to 0.14 per eV per atom."]}, "run_times": {"this_property": ["HSE06 single point with band energies (6 atoms, 72 k-points, bands at 8 k-points): 39 s on 16 vCPUs (Intel Xeon)."]}}